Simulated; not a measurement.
{"formula": "CrRu3Ga2", "space_group": "P4/mmm", "property": "plasma frequency and Fermi velocity", "method": {"name": "r²SCAN", "program": "The DFT code and BoltzTraP2 26.3.1", "known_error": "In our tests on 28 metals, its plasma frequencies missed the measured ones by 13% in the median and were mostly too high, most of all in the magnets Fe and FeSn, at 1.7 and 2.6 times the measured."}, "notes": ["BoltzTraP2 interpolated the bands from 234 irreducible k-points. The sums over the Fermi surface are at 300 K, without spin–orbit coupling. The plasma frequency is Drude's, unscreened. All electrons are taken to have one mean free path λ, which isn't calculated. Correlations that make electrons heavier are left out.", "These are the figures of the magnetic order that is given, and can change much with that order.", "The remaining notes are on the crystal's structure and ground state.", "r²SCAN puts the magnetic metals Cr, Fe and Co too low in energy beside many of their compounds, so one that has been made can seem unstable, most of all where that element is among its competing phases.", "r²SCAN can give a metal moments that are too large, or that the real one lacks, and can choose the wrong order."], "structure": {"cell": {"a": 2.975, "c": 9.039}, "sites": [["Cr", "1a", 0, 0, 0], ["Ru", "1d", 0.5, 0.5, 0.5], ["Ru", "2h", 0.5, 0.5, 0.1644], ["Ga", "2g", 0, 0, 0.3348]], "relaxed_in": "r²SCAN", "starting_structure": "a calculated one from the Alexandria database"}, "values": {"plasma_frequency_eV": 4.8, "rms_fermi_velocity_1e5_m_per_s": 4.52, "resistivity_times_mean_free_path_1e-16_ohm_m2": 11.3, "lowest_plasma_frequency_eV": 3.77, "highest_plasma_frequency_eV": 5.24, "resistivity_times_mean_free_path_along_best_axis_1e-16_ohm_m2": 9.55, "resistivity_times_mean_free_path_along_worst_axis_1e-16_ohm_m2": 18.0, "spin_polarisation_of_current_percent": -19}, "ground_state": {"method": "r²SCAN", "program": "dft", "energy_above_hull_meV_per_atom": 24, "magnetic_order": "ferromagnetic"}, "notes_on_the_results": {"notes": ["The plasma frequency is 5.24 eV in the ab plane and 3.77 along c, with a root mean square of 4.80.", "The resistivity times λ is 9.55 × 10⁻¹⁶ Ω m² in the ab plane and 18.0 along c, with a harmonic mean of 11.3.", "The mean plasma frequency is 3.06 eV for the majority spin and 3.70 eV for the minority spin, which add in squares. In these sums the two spins have 0.40 and 0.18 states per eV and atom, with root-mean-square velocities of 3.46 and 6.26 × 10⁵ m/s. With one relaxation time, the current's spin polarisation is 19%, in favour of the minority spin."]}, "run_times": {"this_property": ["r²SCAN single point with band energies (6 atoms, 1,152 k-points, bands at 105 k-points, spin-polarised): 24 s on 4 vCPUs (AMD EPYC).", "r²SCAN single point with band energies, 2 runs (6 atoms, 1,152 k-points, spin-polarised): 13 s (bands at 234 k-points) and 16 s (bands at 320 k-points) on 16 vCPUs (AMD EPYC).", "BoltzTraP2, band interpolation and Boltzmann transport, 2 runs (6 atoms, 14 bands): 18 s (105 irreducible k-points) and 19 s (234 irreducible k-points) on 4 vCPUs (Intel Xeon).", "Together these used 12 vCPU-minutes."]}}